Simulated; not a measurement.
{"formula": "TiCo", "space_group": "Pm-3m", "property": "relaxed structure and ground state", "method": {"name": "PBE+D3", "program": "dft", "in_general": "The crystal is relaxed with density functional theory in a plane-wave PAW code, using PBE+D3, with spin. That is PBE, a GGA functional, with the D3(BJ) correction for dispersion forces. DFT starts from a learned potential's guess (PET-MAD or PET-OMat) where that lies near the starting structure, and from the starting structure too where the guess goes far. A few collinear magnetic orders are tried wherever a moment survives, and the relaxation keeps the starting symmetry unless such an order lowers it. All this is at 0 K, for perfectly ordered crystals, without zero-point energy, spin–orbit coupling or a Hubbard U."}, "caution": "Some of these results are doubtful; see the notes after them.", "structure": {"cell": {"a": 2.945}, "sites": [["Ti", "1a", 0, 0, 0], ["Co", "1b", 0.5, 0.5, 0.5]], "relaxed_in": "PBE+D3", "starting_structure": "a calculated one from the Materials Project", "before_relaxation": {"space_group": "Pm-3m", "cell": {"a": 2.986}, "sites": [["Ti", "1a", 0, 0, 0], ["Co", "1b", 0.5, 0.5, 0.5]]}}, "values": {"volume_Å3_per_atom": 12.77, "density_g_per_cm3": 6.94, "formation_energy_eV_per_atom": -0.424, "band_gap_eV": 0.0, "magnetic_order": "ferromagnetic", "net_spin_moment_μB_per_formula_unit": 0.84, "largest_atomic_spin_moment_μB": 0.9}, "notes_on_the_results": {"notes": ["Relaxed TiCo: space group Pm-3m, 2 atoms in the primitive cell, 12.77 Å³ per atom, 6.94 g/cm³", "Neighbours: Ti has 8 Co at 2.55 Å and 6 Ti at 2.95 Å. Co has 8 Ti at 2.55 Å and 6 Co at 2.95 Å.", "Formation energy: −0.424 eV per atom, from ω-Ti (space group P6/mmm; PBE+D3 puts this form 15 meV per atom lower than hcp Ti) and ferromagnetic hcp Co (space group P6_3/mmc).", "Magnetism: undecided, since the lowest states are too close to rank with confidence. One has opposed spins and no net moment, and the results here are for another, which is ferromagnetic, with a net moment of 0.84 μB per formula unit (μ₀M = 0.383 T). The moments within atomic spheres, whose radii are about 0.4 of each atom's shortest bond and so grow with it, are Co 0.90 μB.", "This is the lowest state found from seven collinear starts. On the structure relaxed from parallel spins, rougher runs with fewer k-points give the states these energies in meV per Co, by the share of Co–Co pairs that are opposed: parallel, 0; 1/6 at 2.95 Å, +16.0; 1/3 at 2.95 Å (0.7 μB on Co), +24; all at 2.95 Å (0.5 μB on Co), +25. With each relaxed and with the full k-points, the best other state lies 3.7 meV per Co higher. The best other state turns over less often than the simplest orders do, as with two layers up and two down, or unevenly, as with one spin in four. The lowest of those simplest orders lies at +20 meV per Co with the full k-points. The list leaves out further states, from +26 up.", "Band gap (PBE+D3): none, so it is a metal. The density of states at the Fermi level, averaged over about 0.1 eV, is 0.89 per eV per atom. Its spin polarisation is 43%, in favour of the majority spin."]}, "run_times": {"this_calculation": ["PBE+D3 single point, 9 runs: from 4 s (2 atoms, 500 k-points, spin-polarised) to 52 s (8 atoms, 2,048 k-points, spin-polarised) on 4 vCPUs (Intel Xeon), summing to 2.2 min.", "PBE+D3 relaxation, 5 runs (spin-polarised): from 8 s (2 atoms, 3,456 k-points, 5 steps) to 31 s (8 atoms, 392 k-points, 6 steps) on 4 vCPUs (Intel Xeon), summing to 1.7 min.", "PBE+D3 relaxation (4 atoms, 4,096 k-points, spin-polarised, 5 steps): 17 s on 16 vCPUs (Intel Xeon).", "PBE+D3 single point with band energies (2 atoms, 8,192 k-points, bands at 288 k-points, spin-polarised): 9 s on 4 vCPUs (Intel Xeon).", "s-dftd3, D3 dispersion energies at several volumes (2 atoms): 1 s on 4 vCPUs (AMD EPYC).", "Together these used 21 vCPU-minutes."]}}